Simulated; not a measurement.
{"formula": "SrAg2BSe4", "space_group": "I222", "property": "relaxed structure and formation energy", "method": {"name": "r²SCAN", "program": "dft", "known_error": "On compounds other than oxides and halides in our tests, it missed measured formation enthalpies by 0.06 eV per atom and volumes by 1.6% on average. Its competing phases and elements may have used one too. Put on one zero, their energies agreed within 0.13 meV per atom in nine of ten, but about one magnetic run in fifty ended in another state."}, "notes": ["A learned potential took the relaxation's first steps, and DFT finished it. No distortion of lower symmetry was looked for, except any that an order of spins or orbitals brings, so the crystal may be unstable against one.", "The hull is built from a list of measured and predicted phases of these elements, in the same method. Most of those were relaxed by a learned potential and then loosely by DFT, which in a few left the potential's cell as it was.", "In our tests the cohesive energies of 22 transition metals missed by 0.4 eV per atom on average, and a compound carries its elements' errors in proportion.", "The states at the Fermi level are averaged over about 0.1 eV.", "Our list of phases has no other structure of this formula, so none was compared."], "structure": {"cell": {"a": 6.808, "b": 6.873, "c": 7.667}, "sites": [["Ag", "4i", 0, 0, 0.2029], ["Sr", "2b", 0.5, 0, 0], ["B", "2d", 0, 0.5, 0], ["Se", "8k", 0.1823, 0.3235, 0.8537]], "relaxed_in": "r²SCAN", "before_relaxation": {"source": "a calculated one from the Alexandria database", "space_group": "I222", "cell": {"a": 6.852, "b": 6.925, "c": 7.751}, "sites": [["Ag", "4i", 0, 0, 0.2088], ["Sr", "2b", 0.5, 0, 0], ["B", "2d", 0, 0.5, 0], ["Se", "8k", 0.1812, 0.3242, 0.8542]]}}, "values": {"formation_energy_eV_per_atom": -0.711, "energy_above_hull_meV_per_atom": 6, "cohesive_energy_eV_per_atom": 3.69, "band_gap_eV": 0.0, "states_at_fermi_level_per_eV_per_atom": 0.36, "unenhanced_sommerfeld_coefficient_mJ_per_K2_per_mol_of_atoms": 0.85, "density_g_per_cm3": 5.83, "volume_Å3_per_atom": 22.42, "magnetic_order": "none", "dimensions_of_bonding": 3, "is_polar": false, "nearest_neighbours_Å": {"B–Se": 2.07, "Ag–Se": 2.58, "Sr–Se": 3.22}, "neighbours": {"Ag": "4 Se (2 at 2.58 and 2 at 2.74 Å) and 1 Ag at 3.11 Å [AgSe₄, with angles of 94, 130 and 161°]", "Sr": "8 Se (4 at 3.22 and 4 at 3.30 Å) [SrSe₈ triangular dodecahedron]", "B": "4 Se at 2.07 Å", "Se": "1 B at 2.07 Å, 2 Ag at 2.58 and 2.74 Å and 2 Sr at 3.22 and 3.30 Å"}, "shortest_distances_of_other_pairs_Å": {"Ag–Sr": 3.74}, "lowest_mixture_of_other_formulas": [{"formula": "Ag8BSe6", "space_group": "Pmn2_1", "share_of_atoms": 0.469, "formation_energy_eV_per_atom": -0.145, "structure_is_by_analogy": true}, {"formula": "BSe2", "space_group": "P2_1/c", "share_of_atoms": 0.281, "formation_energy_eV_per_atom": -0.194, "structure_is_from": "the Materials Project"}, {"formula": "SrSe", "space_group": "Fm-3m", "share_of_atoms": 0.25, "formation_energy_eV_per_atom": -2.376, "structure_is_from": "the Materials Project"}], "energy_above_that_mixture_meV_per_atom": 6}, "notes_on_the_results": {"notes": ["Through its 4 Se, Ag shares edges with 4 Sr, and corners with 4 Ag (Ag–Se–Ag 134°) and 4 B. Through its 8 Se, Sr shares edges with 8 Ag and 2 B, and corners with 8 Sr and 4 B. Through its 4 Se, B shares edges with 2 Sr, and corners with 8 Ag and 4 Sr.", "The formation energy is relative to fcc Ag, fcc Sr (ferromagnetic in r²SCAN, unlike the real metal; the moments lower that metal by about 8 meV per Sr atom), α-rhombohedral B and trigonal Se.", "No lower state came from starting with parallel spins."]}, "run_times": {"relaxation_and_ground_state": ["The learned potential PET-MAD, first guess at the structure, which DFT may not use (8 atoms): 10 s on 4 vCPUs (AMD EPYC).", "r²SCAN single point, 5 runs (8 atoms): from 12 s (192 k-points, light settings) to 25 s (500 k-points) on 4 vCPUs (AMD EPYC), summing to 95 s.", "r²SCAN relaxation (8 atoms, 6×6×6 k-mesh, 5 steps): 15 s on 16 vCPUs (AMD EPYC).", "r²SCAN single point with band energies (8 atoms, 256 k-points, bands at 244 k-points): 20 s on 16 vCPUs (AMD EPYC).", "Together these used 16 vCPU-minutes."]}}